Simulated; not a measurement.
{"formula": "Ba2MgWO6", "space_group": "Fm-3m", "property": "point defect", "of": {"defect": "Ba on Mg's site"}, "method": {"name": "r²SCAN supercell at one k-point, searched from several starting structures in PBEsol, relaxed in VASP, given its energies by single points in our DFT code, corrected for its size, and set against HSE06's band edges", "program": "VASP 6.6.1 for the supercells' structures, with our DFT code for their energies, our DFT code for the band edges and the permittivity, and pydefect 0.10.1 for the correction", "known_error": "This sort of defect wasn't checked systematically, but donors' levels deeper than 0.1 eV were 0.4 eV from measured ones on average, and anion vacancies' 0.6 eV, and localised holes were up to 0.8 eV too deep; formation energies were 0.5 eV off for Schottky and Frenkel pairs, nearly all in halides, and a like calculation of neutral oxygen vacancies was 0.8 eV off. All those tests but the oxygen vacancies' had VASP's energies for the supercells, and not our DFT code's. The cells weren't relaxed again in our DFT code, which would usually change the energies only slightly. A capture's relaxation and emission peak are more sensitive to that."}, "notes": ["O₂ is taken as no richer than at 1000 K and 1 bar, and all else is at 0 K.", "The remaining notes are on the crystal's structure and ground state.", "In a wide-gap oxide of Ti, V, Nb, Ta, Mo or W, the gap in r²SCAN is typically 0 to 15% below the measured edge of absorption, by our tests."], "caution": "Some of these results are doubtful; see the notes after them.", "structure": {"cell": {"a": 8.113}, "sites": [["Ba", "8c", 0.25, 0.25, 0.25], ["Mg", "4a", 0, 0, 0], ["W", "4b", 0.5, 0.5, 0.5], ["O", "24e", 0.262, 0, 0]], "relaxed_in": "r²SCAN", "starting_structure": "a measured one from the Crystallography Open Database"}, "values": {"host_band_gap_eV": 4.32, "stable_charges": [2, 1, 0], "transition_levels": [{"charges": "+2/+1", "above_valence_band_eV": null, "below_conduction_band_eV": null}, {"charges": "+1/0", "above_valence_band_eV": 1.19, "below_conduction_band_eV": 3.13, "kind": "hole localised at the defect"}], "formation_energy_with_fermi_level_at_valence_band_top_eV": {"+2": null, "+1": 2.35, "0": 3.54}, "formation_energy_with_fermi_level_in_mid_gap_eV": 3.54, "growth_for_these_energies": {"favours_the_defect": "most", "chemical_potentials_from_elements_at_0_K_eV": {"Ba": -1.24, "Mg": -1.93}, "in_equilibrium_with": ["solid Ba₃WO₆ (structure by analogy)"]}, "opposite_growth": {"chemical_potentials_from_elements_at_0_K_eV": {"Ba": -3.44, "Mg": -2.49}, "in_equilibrium_with": ["solid MgO from the Materials Project", "solid BaWO₄ from the Materials Project"], "adds_to_formation_energy_eV": 1.64}, "unpaired_electrons": {"+2": 0, "+1": 1, "0": 0}, "capture_of_a_carrier": {"charge_before": 1, "captures": "electron", "zero_phonon_line_eV": 3.13, "relaxation_energy_eV": 1.56, "mean_phonon_energy_meV": 54, "huang_rhys_factor": null, "classical_barrier_to_nonradiative_capture_eV": 0.4, "emission_peak_if_radiative_eV": 1.57, "emission_width_at_300_K_eV": 0.77}}, "ground_state": {"method": "r²SCAN", "program": "our DFT code", "energy_above_hull_meV_per_atom": 0, "magnetic_order": "none"}, "notes_on_the_results": {"notes": ["Charges from +2 to −2 were calculated, in a supercell of 60 atoms whose images lie 9.9 Å apart. There, at one mean-value k-point, away from Γ, VASP relaxed 16 defect structures with PBEsol, and then, with r²SCAN, the best at each charge that the defect held. A relaxation stops, often at its first step in the second functional, once it is predicted to gain under 4 meV more in the first or 8 meV in the second, and that gain is counted. One that runs out of steps may have up to 50 meV left. The size correction (after Kumagai and Oba) uses a static permittivity of 21.", "Aligned by the mean electrostatic potential, HSE06's valence-band top lies 0.75 eV below r²SCAN's, and its conduction-band bottom 0.36 eV above r²SCAN's, whose gap is 3.21 eV with the supercell's settings. These values leave out spin–orbit coupling, which narrows the ground state's gap by 0.03 eV. Unless it is said below, a deep level stays put while those edges move, so its depth changes by that edge's shift.", "The formation energies and levels are from single points in our DFT code with r²SCAN, at the same k-point, on the structures that VASP relaxed: the perfect cell's and the defect's at charges of +2, +1 and 0, and also as the trapped hole distorts it. The elements' energies are our DFT code's too, as the chemical potentials are. The structures, the spins, the orbitals that decide which states count and the relaxation that follows a capture are VASP's. So are r²SCAN's own gap and band edges above, and the energy by which the perfect crystal traps a carrier, which therefore compares only roughly with the energies here.", "At the level (+1/0) the hole is localised on a single O (one with 4 Ba, 1 Mg and 1 W neighbours). Its energy is taken from the orbital that it empties, in the distorted cell with that orbital filled, since r²SCAN would spread it out, and moves with the valence-band top from r²SCAN to HSE06.", "At a charge of 0, it has 6 O at 2.34 to 2.38 Å, where Mg had 6 O at 2.13 Å. At a charge of +2, it has 6 O at 2.40 to 2.83 Å, where Mg had 6 O at 2.13 Å, and lies 0.7 Å off the site, and one O atom has moved 1.6 Å away from the defect's site, and two O have formed a bond of 1.48 Å. At a charge of +1 the defect has the localised hole. 60% of its orbital is on one O, with 22% on another O nearby. The first O's bond to W, of 1.93 Å, lengthens by 0.15 Å, its bond to Mg, of 2.12 Å, shortens by 0.04 Å, and its 4 bonds to Ba, of 2.81 to 2.93 Å, change by between −0.09 and +0.26 Å. The O moves 0.20 Å relative to those neighbours. Farther out, one O at 2.62 Å moves most, by 0.81 Å.", "At a charge of +1 the defect can capture an electron from the conduction-band bottom, which frees 3.13 eV. The atoms then move, by 7.7 amu^½ Å in mass-weighted distance, and give 1.56 eV to phonons, so the emission peaks at 1.57 eV. Of that relaxation, 0.37 eV is the correction for the cell's size, mostly for the ions' polarisation beyond it. The motion and its forces are only those within the cell. By the forces that set off that motion, the phonons' mean energy is 54 meV, and so the Huang–Rhys factor is 29. That makes the band 0.68 eV wide at half its height in the cold, and 0.77 eV at 300 K. The two states' parabolas cross 0.40 eV up, which is the classical barrier to capture without light. Any error in HSE06's gap passes into these energies. Stiff modes rule the phonons' mean energy, and far softer ones the atoms' motion, so that Huang–Rhys factor can't be trusted. The electron is taken from its band's edge, though by this method it first traps itself in this crystal, by 0.35 eV, which would lower the zero-phonon line by as much. In our tests in GaN, this method's emission peaks were 0.15 to 0.9 eV too low.", "Where this defect's charge is +2, an atom has left its site, or a carrier lies some way off, so the defect has no clear centre. The size correction's point charge is then put at whichever of several places, among the defect's parts, makes the correction largest. One point charge describes so extended a defect only roughly, so that energy and its levels are less sure.", "By this method a hole also traps itself in the perfect crystal, by 0.46 eV, so no more than the rest of its depth binds it to the defect.", "By this method, but for the move of the valence-band top to HSE06's, the last hole at a charge of +2 is bound hardly more deeply, if at all, than one that traps itself in the perfect crystal, which gains 0.46 eV with its self-interaction avoided. So it may belong or pass to the host, and that charge may not be stable. The charge +1 is stable by only 0.09 eV, which is within this method's error, so it may not be stable at all. An electron that might trap itself beside it wasn't sought. This Ba has no valence electron left to give once the defect's charge is 0, so at +2 the further holes are on the host's atoms. Only the nearest neighbours are listed, so longer bonds may be left out. In such a compound of W, HSE06's gap may be too wide as well as too narrow, and the levels' depths err with it. The edges' error also passes into the formation energies of charged states, and of those with a shallow or localised carrier.", "At one or more charges, the potentials at the distant atoms, on which the correction for the supercell's size is aligned, disagree among themselves. So that correction is unusually uncertain there, and the values that it's likeliest to spoil aren't given."]}, "run_times": {"this_property": ["Our DFT code, HSE06 single point (10 atoms, 4×4×4 k-mesh): 11 s on 16 vCPUs (AMD EPYC).", "Our DFT code, r²SCAN single point with band energies, 2 runs (10 atoms, 5×5×5 k-mesh): 5 s (bands at 16 k-points) and 7 s (bands at 4 k-points) on 4 vCPUs (Intel Xeon).", "Our DFT code, r²SCAN DFPT Γ-point phonons, permittivity and Born charges with their ground state (10 atoms, 4×4×4 k-mesh, further k-points of its own for the field's response): 27 s on 4 vCPUs (AMD EPYC).", "pydefect, finite-size charge corrections, 22 runs: 3 to 4 s each on 4 vCPUs (AMD EPYC), summing to 67 s.", "Our DFT code, r²SCAN single point, 5 runs (60 atoms, 1 k-point): from 15 s to 31 s (spin-polarised, charged cell) on 4 vCPUs (Intel Xeon), summing to 96 s.", "Its runs, timed or not, include those on the perfect crystal, and any on an element, but not those behind its hull of competing phases."]}}